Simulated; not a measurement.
{"formula": "VCo3", "space_group": "P6_3/mmc", "property": "relaxed structure and ground state", "method": {"name": "LDA", "program": "dft", "in_general": "The crystal is relaxed with density functional theory in a plane-wave PAW code, using LDA, the local density approximation, with spin. DFT starts from a learned potential's guess (PET-MAD or PET-OMat) where that lies near the starting structure, and from the starting structure too where the guess goes far. A few collinear magnetic orders are tried wherever a moment survives, and the relaxation keeps the starting symmetry unless such an order lowers it. All this is at 0 K, for perfectly ordered crystals, without zero-point energy, spin–orbit coupling, a Hubbard U or long-range dispersion forces.", "caveats": ["Its PAW files were made for PBE, and in tests two programs' LDA formation energies typically differed by 0.01 eV per atom, and by 0.02 in oxides."]}, "structure": {"cell": {"a": 4.862, "c": 11.849}, "sites": [["V", "2b", 0, 0, 0.25], ["V", "4f", "1/3", "2/3", 0.089], ["Co", "6h", 0.5046, 0.0092, 0.25], ["Co", "12k", 0.1661, 0.3322, 0.5826]], "relaxed_in": "LDA", "starting_structure": "a calculated one from the Materials Project", "before_relaxation": {"space_group": "P6_3/mmc", "cell": {"a": 4.924, "c": 12.012}, "sites": [["V", "2b", 0, 0, 0.25], ["V", "4f", "1/3", "2/3", 0.089], ["Co", "6h", 0.5047, 0.0094, 0.25], ["Co", "12k", 0.1662, 0.3324, 0.5825]]}}, "values": {"volume_Å3_per_atom": 10.11, "density_g_per_cm3": 9.35, "formation_energy_eV_per_atom": -0.281, "band_gap_eV": 0.0, "magnetic_order": "none"}, "notes_on_the_results": {"notes": ["Relaxed VCo₃: space group P6_3/mmc, 24 atoms in the primitive cell, 10.11 Å³ per atom, 9.35 g/cm³", "Neighbours: V1 has 12 Co at 2.43 Å [anticuboctahedron]. V2 has 12 Co (3 at 2.39, 6 at 2.43 and 3 at 2.47 Å) [cuboctahedron]. Co1 has 8 Co (2 at 2.36, 4 at 2.42 and 2 at 2.50 Å) and 4 V (2 at 2.39 and 2 at 2.43 Å) [anticuboctahedron]. Co2 has 8 Co (2 at 2.41, 4 at 2.42 and 2 at 2.44 Å) and 4 V (3 at 2.43 and 1 at 2.47 Å) [cuboctahedron]. The shortest V–V distance is 3.39 Å.", "Formation energy: −0.281 eV per atom, from bcc V (space group Im-3m) and ferromagnetic hcp Co (space group P6_3/mmc).", "Magnetism: no moments. No lower state came from starting with parallel or opposed spins.", "Band gap (LDA): none, so it is a metal. The density of states at the Fermi level, averaged over about 0.1 eV, is 0.67 per eV per atom."]}, "run_times": {"this_calculation": ["LDA single point, 10 runs (24 atoms): from 9 s (147 k-points, light settings) to 35 s (147 k-points, spin-polarised, light settings) on 4 vCPUs (AMD EPYC), summing to 3.2 min.", "LDA single point, 3 runs (spin-polarised, light settings): from 11 s (24 atoms, 147 k-points) to 35 s (48 atoms, 96 k-points) on 16 vCPUs, summing to 80 s.", "LDA relaxation (24 atoms, 256 k-points, 5 steps): 19 s on 16 vCPUs (AMD EPYC).", "LDA single point with band energies (24 atoms, 256 k-points, bands at 104 k-points): 31 s on 16 vCPUs (AMD EPYC).", "Together these used 48 vCPU-minutes."]}}